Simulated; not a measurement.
{"material": "amorphous SiO₂/largely crystalline HfO₂ with an oxide layer of 50% Po and 50% Ta", "family": "dipole layers between amorphous silica and largely crystalline hafnia", "design": {"dopant": "Po", "codopant": "Ta", "share": 50}, "added_cations_1e14_per_cm2": {"Po": 3.63, "Ta": 3.63}, "method": "Learned potentials made this structure. NEP89 quenched the two films, and PET-MAD relaxed them, and then, with every mass set to 25 u, melted the middle of the stack at 5000 K, held it at 3200 K for 4.5 ps, cooled it to 1400 K in 9 ps and then to 100 K, and relaxed it. r²SCAN at 500 eV (PAW, Γ point, dipole correction) then relaxed it for up to 12 steps, towards 0.12 eV/Å. Atoms tagged 0 stayed where the potentials put them, and those tagged 2 moved as one body. The undoped stacks' and crystalline oxides' values were calculated beforehand in the DFT code, with the same PAW files. A threshold shift is the vacuum step of a blank, which is the same stack with a layer of HfO₂, less this stack's.", "check_against_measurements": "This method missed its check: for six elements, differences between mean shifts were 0.32 V off, where 0.25 was allowed and predicting no change gives 0.44. That supports a large change's direction, and not its size. The other quantities are unchecked. No measured shift was compared for Po.", "limits": "There is no silicon channel, gate metal or fixed charge, and the layer was put at the interface by hand. The potentials have no explicit long-range electrostatics. PET-MAD's energies favour large dipoles more than r²SCAN's do, so it probably exaggerates differences between layers. The slab's free faces can set its gap. The melt's height is fixed by an assumed volume for each oxide, which the added thickness mostly repeats.", "note": "This is one small glass. Its step scatters from glass to glass by 0.6 to 1.2 V, depending on the layer, so only the mean of many is a prediction. A state's shares are as the DFT code divides it among the atoms, and another division would give other shares.", "zero_of_the_shifts": "The blank only adds HfO₂ to HfO₂, which should shift nothing, yet its vacuum step lies 0.26 ± 0.05 V from that of the stack with no layer, for an unknown cause. So the zero of these shifts is unsure by about that much, and those from the blank were mostly more negative than the measured ones.", "threshold_shift_of_all_cells_V": {"mean": -0.796, "standard_error": 0.076, "cells": 125, "mean_from_the_stack_with_no_layer": -0.512}, "r2SCAN": {"vacuum_step_hafnia_less_silica_eV": -1.54, "slab_gap_eV": 3.068, "highest_filled_state_shares": {"Si": 0.01, "O": 0.93, "Hf": 0.02, "Ta": 0.01, "Po": 0.03}, "lowest_empty_state_shares": {"Si": 0.0, "O": 0.43, "Hf": 0.03, "Ta": 0.11, "Po": 0.42}, "threshold_shift_V": 0.135, "largest_force_left_eV_per_angstrom": 0.244, "dopants": {"Po": {"effective_coordination_number": 4.04, "oxygen_bond_angstrom": 2.133, "share_of_its_oxygens_on_Si": 0.33, "share_of_its_oxygens_on_Hf": 0.47}, "Ta": {"effective_coordination_number": 5.07, "oxygen_bond_angstrom": 1.957, "share_of_its_oxygens_on_Si": 0.0, "share_of_its_oxygens_on_Hf": 0.79}}, "Si_O_Si_bridges": 44, "oxygens_on_one_Si": 8, "O_O_bonds": 0}, "structure_from_the_learned_potentials": {"cell_angstrom": [10.5, 10.5, 29.0], "elements": "Si O Si O O Si Si O Si O O O O Si O Si O O O O Si O Si O O Si Si Si O O O O Si O O Si O O O Si O O O Si O Si O O O O O O O Si Si O O O O O O O Si Si Si O Si O O Si O O O Hf O O O Hf Hf O Hf O O O O O O O O O O Hf O O O Hf O O O Hf O O O O O Hf O O O Hf O Hf O Hf Hf O Hf O O O O O Hf Hf O Hf Hf O O O Hf O Hf Hf O O Hf O O O Hf O Hf Hf O Ta O O O O O O Po Po Po O Ta O Po O O O O O Ta O O O O Ta", "tags": "00001100011011111111101000011110101011010100110101001100111000000000110012211121221212212221111111212211222122122122121112221111221221122122211111111111111111111111111111", "positions_angstrom": [[4.75, 7.036, 8.428], [2.42, 5.132, 5.682], [0.911, 1.338, 5.947], [9.968, 1.146, 5.178], [8.385, 1.069, 11.718], [7.311, 5.649, 9.093], [4.015, 5.354, 6.06], [6.361, 6.863, 8.638], [9.177, 10.267, 5.611], [10.1, 7.925, 9.531], [5.697, 0.816, 11.636], [8.077, 5.046, 7.78], [9.737, 4.084, 12.524], [4.279, 0.681, 10.812], [6.302, 4.667, 9.931], [9.19, 7.4, 10.764], [3.029, 4.346, 9.98], [9.987, 6.879, 12.096], [4.564, 0.739, 9.212], [2.027, 8.673, 9.503], [1.679, 4.708, 9.171], [4.184, 5.686, 7.668], [3.108, 8.315, 10.692], [8.884, 2.545, 7.893], [4.571, 6.675, 5.272], [6.017, 2.934, 6.035], [1.333, 4.062, 6.276], [6.998, 1.638, 11.125], [2.703, 7.55, 12.056], [6.553, 5.643, 12.486], [3.663, 9.763, 11.185], [9.097, 10.41, 7.251], [0.463, 3.555, 11.61], [2.568, 8.235, 5.291], [3.339, 1.934, 11.175], [8.727, 3.839, 6.919], [10.226, 9.909, 12.074], [7.034, 1.43, 9.522], [7.56, 3.459, 5.83], [9.846, 6.788, 13.702], [10.188, 4.301, 6.282], [6.99, 3.104, 11.792], [1.618, 2.688, 5.441], [0.97, 7.788, 8.644], [1.48, 6.249, 8.754], [9.933, 0.706, 11.198], [4.386, 8.223, 7.368], [0.724, 6.378, 14.44], [6.209, 0.022, 7.286], [9.791, 0.554, 9.605], [0.701, 8.116, 7.109], [10.209, 9.089, 5.09], [0.43, 4.256, 10.132], [3.235, 3.542, 11.369], [6.171, 10.5, 5.656], [0.667, 1.459, 7.546], [8.405, 6.131, 10.16], [6.723, 7.723, 16.457], [4.192, 7.385, 9.894], [5.818, 1.536, 5.195], [7.659, 10.104, 5.081], [1.819, 3.884, 7.797], [4.148, 8.184, 5.745], [5.887, 1.155, 8.396], [1.2, 8.951, 5.805], [4.926, 4.071, 5.642], [9.696, 1.158, 8.137], [5.078, 9.391, 5.155], [0.394, 1.963, 11.403], [6.104, 4.451, 11.533], [1.77, 10.483, 5.816], [5.759, 2.565, 7.605], [4.283, 3.372, 17.282], [4.374, 2.505, 23.495], [0.374, 9.509, 21.907], [4.287, 4.078, 19.835], [1.173, 10.218, 15.278], [5.386, 9.65, 19.791], [7.04, 7.755, 22.392], [1.943, 7.594, 16.426], [4.376, 6.004, 23.494], [3.231, 0.756, 23.917], [3.131, 2.605, 14.787], [5.673, 7.754, 23.864], [7.134, 2.449, 18.259], [0.376, 6.007, 21.906], [5.624, 9.508, 21.908], [6.771, 7.651, 20.088], [0.421, 4.255, 23.861], [8.15, 2.505, 22.103], [8.152, 6.006, 22.101], [2.77, 4.306, 18.476], [4.223, 7.924, 20.019], [9.619, 8.331, 14.3], [9.302, 1.589, 16.576], [5.365, 6.004, 19.753], [9.426, 3.778, 19.592], [1.423, 0.743, 20.329], [8.48, 4.256, 23.914], [0.071, 6.158, 19.904], [5.621, 2.507, 21.908], [3.232, 7.756, 23.916], [3.82, 6.111, 18.343], [1.532, 7.7, 20.21], [0.371, 2.504, 21.904], [9.626, 2.504, 23.491], [3.23, 4.256, 23.919], [4.467, 9.077, 15.032], [5.672, 4.254, 23.864], [9.628, 9.504, 23.495], [6.775, 0.755, 20.359], [9.625, 6.004, 23.492], [0.424, 0.756, 23.864], [6.488, 6.269, 14.332], [1.789, 4.256, 22.391], [2.902, 9.506, 22.104], [0.283, 8.845, 16.429], [5.624, 6.005, 21.907], [6.821, 9.582, 18.337], [9.522, 8.079, 19.78], [1.512, 4.281, 20.276], [8.482, 0.757, 23.919], [4.376, 9.506, 23.493], [7.039, 0.756, 22.393], [6.793, 4.272, 20.25], [0.43, 5.606, 16.37], [8.015, 7.722, 18.315], [4.334, 9.131, 17.794], [2.899, 2.506, 22.106], [2.903, 6.004, 22.104], [5.579, 2.401, 19.803], [5.672, 0.757, 23.866], [1.788, 0.755, 22.389], [2.808, 7.836, 18.524], [4.594, 4.09, 12.002], [8.151, 9.506, 22.11], [1.791, 7.756, 22.39], [4.393, 0.86, 19.505], [8.482, 7.753, 23.918], [0.423, 7.757, 23.862], [7.038, 4.256, 22.39], [9.5, 0.899, 19.262], [0.13, 9.743, 19.748], [0.416, 2.469, 19.748], [8.094, 8.489, 11.326], [7.974, 4.334, 18.443], [1.189, 5.842, 18.287], [4.242, 6.277, 14.547], [6.822, 0.298, 16.192], [1.273, 9.339, 18.156], [9.15, 9.52, 17.525], [5.818, 4.454, 15.107], [2.916, 7.785, 14.256], [9.042, 3.4, 14.339], [1.162, 1.76, 15.577], [2.433, 4.871, 16.324], [4.006, 4.048, 15.601], [9.7, 7.15, 16.879], [8.291, 9.482, 13.124], [1.922, 3.857, 12.273], [10.238, 1.7, 14.056], [6.603, 5.721, 18.138], [8.619, 5.848, 14.304], [6.852, 8.135, 13.793], [5.69, 9.262, 16.442], [0.293, 3.887, 15.2], [1.447, 2.786, 18.086], [8.769, 5.999, 19.116], [9.018, 4.528, 16.9], [8.134, 0.763, 17.671]]}, "structure_after_r2SCAN": {"cell_angstrom": [10.5, 10.5, 29.0], "elements": "Si O Si O O Si Si O Si O O O O Si O Si O O O O Si O Si O O Si Si Si O O O O Si O O Si O O O Si O O O Si O Si O O O O O O O Si Si O O O O O O O Si Si Si O Si O O Si O O O Hf O O O Hf Hf O Hf O O O O O O O O O O Hf O O O Hf O O O Hf O O O O O Hf O O O Hf O Hf O Hf Hf O Hf O O O O O Hf Hf O Hf Hf O O O Hf O Hf Hf O O Hf O O O Hf O Hf Hf O Ta O O O O O O Po Po Po O Ta O Po O O O O O Ta O O O O Ta", "tags": "00001100011011111111101000011110101011010100110101001100111000000000110012211121221212212221111111212211222122122122121112221111221221122122211111111111111111111111111111", "positions_angstrom": [[4.75, 7.036, 8.428], [2.42, 5.132, 5.682], [0.911, 1.338, 5.947], [9.968, 1.146, 5.178], [8.463, 1.039, 11.751], [7.3, 5.635, 9.072], [4.015, 5.354, 6.06], [6.361, 6.863, 8.638], [9.177, 10.267, 5.611], [10.079, 7.925, 9.485], [5.795, 0.676, 11.629], [8.077, 5.046, 7.78], [9.825, 3.828, 12.567], [4.352, 0.642, 10.832], [6.311, 4.63, 9.897], [9.246, 7.315, 10.722], [3.08, 4.335, 9.968], [10.17, 6.724, 11.929], [4.586, 0.715, 9.226], [2.016, 8.706, 9.476], [1.719, 4.709, 9.173], [4.184, 5.686, 7.668], [3.094, 8.326, 10.656], [8.884, 2.545, 7.893], [4.571, 6.675, 5.272], [6.017, 2.934, 6.035], [1.333, 4.062, 6.276], [7.053, 1.572, 11.125], [2.697, 7.518, 11.979], [6.725, 5.658, 12.374], [3.644, 9.765, 11.193], [9.097, 10.41, 7.251], [0.542, 3.475, 11.584], [2.568, 8.235, 5.291], [3.514, 1.956, 11.216], [8.727, 3.839, 6.919], [10.317, 9.839, 11.965], [7.057, 1.404, 9.518], [7.56, 3.459, 5.83], [10.084, 6.606, 13.528], [10.188, 4.301, 6.282], [6.961, 3.04, 11.768], [1.618, 2.688, 5.441], [0.97, 7.788, 8.644], [1.508, 6.258, 8.781], [10.001, 0.676, 11.155], [4.386, 8.223, 7.368], [0.986, 6.197, 14.207], [6.209, 0.022, 7.286], [9.753, 0.521, 9.586], [0.701, 8.116, 7.109], [10.209, 9.089, 5.09], [0.484, 4.243, 10.142], [3.323, 3.553, 11.363], [6.171, 10.5, 5.656], [0.667, 1.459, 7.546], [8.417, 6.088, 10.121], [7.12, 7.248, 16.234], [4.2, 7.413, 9.879], [5.818, 1.536, 5.195], [7.659, 10.104, 5.081], [1.819, 3.884, 7.797], [4.148, 8.184, 5.745], [5.887, 1.155, 8.396], [1.2, 8.951, 5.805], [4.926, 4.071, 5.642], [9.696, 1.158, 8.137], [5.078, 9.391, 5.155], [0.532, 1.887, 11.278], [6.176, 4.443, 11.505], [1.77, 10.483, 5.816], [5.759, 2.565, 7.605], [4.71, 3.063, 16.862], [4.827, 2.133, 23.111], [0.826, 9.137, 21.522], [4.719, 3.709, 19.443], [1.677, 9.882, 14.993], [5.863, 9.269, 19.376], [7.493, 7.383, 22.008], [2.362, 7.21, 16.114], [4.829, 5.632, 23.11], [3.684, 0.384, 23.532], [3.571, 2.337, 14.37], [6.126, 7.382, 23.48], [7.451, 2.094, 17.879], [0.829, 5.635, 21.522], [6.077, 9.136, 21.524], [7.227, 7.282, 19.734], [0.874, 3.883, 23.477], [8.603, 2.133, 21.719], [8.605, 5.634, 21.717], [3.199, 3.954, 18.081], [4.682, 7.564, 19.653], [9.892, 8.167, 14.133], [9.566, 1.388, 16.32], [5.772, 5.648, 19.398], [9.772, 3.151, 19.133], [1.899, 0.374, 19.936], [8.933, 3.883, 23.53], [0.546, 5.914, 19.531], [6.074, 2.134, 21.524], [3.685, 7.384, 23.532], [4.231, 5.763, 17.985], [1.991, 7.417, 19.817], [0.824, 2.132, 21.519], [10.078, 2.132, 23.107], [3.682, 3.884, 23.535], [4.645, 8.915, 14.779], [6.124, 3.882, 23.48], [10.081, 9.132, 23.11], [7.251, 0.377, 19.924], [10.078, 5.632, 23.107], [0.877, 0.384, 23.479], [6.864, 6.03, 14.301], [2.242, 3.884, 22.006], [3.355, 9.134, 21.72], [0.669, 8.509, 16.061], [6.077, 5.633, 21.523], [7.29, 9.189, 17.91], [9.958, 7.729, 19.357], [1.938, 3.873, 19.874], [8.935, 0.385, 23.534], [4.829, 9.134, 23.109], [7.492, 0.383, 22.009], [7.228, 3.878, 19.876], [0.858, 5.27, 16.039], [8.416, 7.255, 17.96], [4.851, 8.73, 17.378], [3.352, 2.134, 21.721], [3.356, 5.632, 21.72], [5.98, 2.017, 19.434], [6.125, 0.385, 23.481], [2.241, 0.383, 22.005], [3.323, 7.557, 18.097], [4.645, 4.19, 12.025], [8.604, 9.134, 21.726], [2.244, 7.383, 22.006], [4.825, 0.462, 19.141], [8.935, 7.381, 23.534], [0.876, 7.385, 23.478], [7.491, 3.883, 22.006], [9.965, 0.448, 18.893], [0.649, 9.339, 19.408], [0.894, 2.078, 19.367], [8.173, 8.336, 11.458], [8.377, 3.912, 18.128], [1.609, 5.431, 17.938], [4.663, 5.981, 14.504], [7.266, -0.044, 15.794], [1.714, 8.987, 17.766], [9.56, 9.217, 17.019], [6.33, 4.139, 14.829], [3.31, 7.495, 14.124], [9.36, 2.945, 14.423], [1.706, 1.453, 15.23], [2.842, 4.529, 15.95], [4.453, 3.79, 15.2], [10.144, 6.793, 16.65], [8.546, 9.399, 13.128], [1.995, 3.798, 12.26], [10.59, 1.333, 13.922], [7.049, 5.383, 17.842], [8.874, 5.74, 14.165], [6.969, 8.182, 14.018], [6.217, 8.893, 15.911], [0.712, 3.513, 14.985], [1.902, 2.382, 17.661], [9.251, 5.534, 18.818], [9.329, 4.178, 16.484], [8.554, 0.384, 17.441]]}, "run_times": ["melt and quench of 2 cells with the learned potential PET-MAD, 64 runs (170 atoms): 2,126 to 9,686 s each on 4 vCPUs (AMD EPYC, Intel Xeon).", "r²SCAN relaxation, 126 runs (170 atoms): 477 to 2,727 s each on 16 vCPUs (AMD EPYC, Intel Xeon).", "HSE06 single point, 4 runs (170 atoms): 732 to 1,342 s each on 16 vCPUs (AMD EPYC, Intel Xeon)."]}